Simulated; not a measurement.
{"formula": "CoNi4Cu", "space_group": "P4/mmm", "property": "magnetocrystalline anisotropy and orbital moments", "method": {"name": "r²SCAN with spin–orbit coupling, in the projected form, by second variation, summed by tetrahedra", "program": "dft", "known_error": "On 20 ferromagnetic metals in our tests, given their measured structures and orders, it had the measured easy direction for 16 and the anisotropy constant within a factor of two for 10, but another order can reverse its sign. r²SCAN has no unique form for spins that can tilt. On 60 random magnets with small cells, in the DFT code but with smearing, older PAW data and coarser k-meshes, the spin–orbit part in its multicollinear form, which we trust less, differed from the projected form's by a median of 21%, and had the other sign for 6. In the projected form, second variation came within 10% of self-consistent runs for 56 of the 58 of those that had both."}, "notes": ["These values belong to the calculated collinear order, which may well not be the real one, and another order would have others.", "The anisotropy field is 2K/M, the magnetic hardness is √(K/μ₀M²), and the bound on the energy product is for a coercivity as large as that field.", "The anisotropy is for 0 K, and includes the dipolar energy. We haven't tested the orbital moments against measurements.", "An element's sites are numbered as they come in the structure.", "The remaining notes are on the crystal's structure and ground state.", "r²SCAN puts the magnetic metals Cr, Fe and Co too low in energy beside many of their compounds, so one that has been made can seem unstable, most of all where that element is among its competing phases.", "r²SCAN can give a metal moments that are too large, or that the real one lacks, and can choose the wrong order."], "caution": "Some of these results are doubtful; see the notes after them.", "values": {"anisotropy_constant_MJ_per_m3": 0.23, "anisotropy_energy_meV_per_magnetic_atom": 0.018, "easy_axis": "c", "direction_is_clear_of_the_k_point_error": true, "anisotropy_field_T": 0.67, "magnetic_hardness_parameter": 0.63, "bound_on_the_energy_product_kJ_per_m3": 140, "spin_magnetisation_T": 0.84, "orbital_moments_μB": {"spins along c": {"Co": 0.093, "Ni1": 0.047, "Ni2": 0.054}, "spins along a": {"Co": 0.078, "Ni1": 0.052, "Ni2": 0.047}}}, "structure": {"cell": {"a": 2.461, "c": 10.556}, "sites": [["Co", "1a", 0, 0, 0], ["Ni", "2g", 0, 0, 0.3297], ["Ni", "2h", 0.5, 0.5, 0.1659], ["Cu", "1d", 0.5, 0.5, 0.5]], "relaxed_in": "r²SCAN", "starting_structure": "a calculated one from the Alexandria database"}, "ground_state": {"method": "r²SCAN", "program": "dft", "energy_above_hull_meV_per_atom": 37, "magnetic_order": "ferromagnetic", "kind_of_order_is_decided_in_this_method": false}, "notes_on_the_results": {"notes": ["Spin–orbit coupling is added to the collinear state by second variation. In r²SCAN the spin moments within atomic spheres are Co 2.00, Ni1 0.66, Ni2 0.82 μB. The magnetic atoms are taken to be those of Co, Ni1 and Ni2.", "The easy axis is c. Spins at right angles to it, along a, cost 0.0180 meV per magnetic atom more, so K = 0.225 MJ/m³, to within about 0.066 from the k-points and how they are summed.", "In meV per magnetic atom, the energy along a less that along c is made of +0.0170 from spin–orbit coupling in second variation with smearing, +0.0106 from removing the smearing and −0.0096 from the dipolar fields between the atoms (without a sample's shape). Half the change in each element's spin–orbit energy is Co +0.0479, Ni −0.0389, Cu +0.0069. That splits what two elements cause together equally between them, and would add up to the first part if second order were exact. The shares leave out what removing the smearing adds, so they are at best a rough guide to which element causes the anisotropy.", "Orbital moments are means over a site's atoms, projected on orthogonalised (Löwdin) atomic orbitals, in second variation, and positive where parallel to the atom's spin.", "The elements' parts nearly cancel, so second variation may be far off a self-consistent result.", "The dipolar part is summed over the spin density of the run without spin–orbit coupling. It leaves out each atom's field on itself, taking an atom to be all the points that lie nearest to it. With touching spheres as the atoms, it would be −0.0095 meV per magnetic atom, in place of −0.0096.", "In its projected form, r²SCAN sees the spin density only along the direction that is being tested, so a tilt of the spins away from that direction has no exchange field.", "The finest k-mesh has 17,496 points. The directions' energies are summed on it by tetrahedra, which have no smearing but converge more slowly with the k-mesh. The density, the spin and orbital moments and the elements' shares have a Gaussian smearing of 0.1 eV. The PAW data and the cutoff, of 561 eV, are the defaults of the DFT code.", "The remaining notes are on the crystal's structure and ground state.", "The magnetic order is undecided, since the lowest states are too close to rank with confidence."]}, "run_times": {"this_property": ["r²SCAN single point (6 atoms, 648 k-points, spin-polarised): 56 s on 4 vCPUs (Intel Xeon).", "NumPy and SciPy, dipolar sum over the spin density: 6 s on 4 vCPUs (Intel Xeon).", "r²SCAN single point with force-theorem magnetic anisotropy, continued from the converged state, 2 runs (6 atoms, 648 k-points, spin-polarised): 8.2 min (5,184-point k-mesh for the non-self-consistent bands) and 9.2 min (17,496-point k-mesh for the non-self-consistent bands) on 4 vCPUs (Intel Xeon).", "Together these used 74 vCPU-minutes."]}}